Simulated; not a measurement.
{"formula": "Ca2RhPtP2", "space_group": "Pmc2_1", "property": "orbital make-up of the electronic states", "method": {"name": "r²SCAN, with Löwdin's projections of the states", "program": "our DFT code", "known_error": "In our tests on 61 crystals, our DFT code and VASP agreed within 0.05 eV on a centre and 1 point on a share nine times in ten, but another choice of orbitals often changes a share by 10 to 60% of itself, and typically moves a centre by 0.1 eV, or by 0.3 for an early metal's d and 0.7 for a metal's p."}, "notes": ["Our DFT code projects the states on free atoms' orbitals, made orthogonal by Löwdin's method, and our own script averages over energy, so counts and shares are approximate.", "A shell's centre is the mean energy of the middle 80% of its filled states, over all its element's atoms, and its marks are the means around their 10% and 90% points. Its count includes its share of the bonds, so a formally empty shell has one too.", "Energies are from the Fermi level, and states are counted down to −12 eV, or −17 for P 3p. A shell may have gaps between its marks, so its centre is a mean and needn't be a level. Weight in a distant band can pull a mark far out, and the centre too.", "Densities of states are of both spins, and are converged to about 5%, except beside narrow peaks and in dips. Those at the Fermi level are averaged over about 0.1 eV, so beside a steep edge they take in its tail.", "The rest of the states lies in shells that aren't named, such as most elements' outer s, or in no orbital, as between the atoms. Most metals' empty p shells aren't projected on, so their neighbours' counts and shares take in part of that weight.", "The empty d shell of Ca is projected on for the shares, and not for the counts.", "The d shell of Ca is wide enough to take in part of the neighbours' states, so its weight at the Fermi level can be too high.", "These states are calculated without spin–orbit coupling, which would split Pt 5d."], "structure": {"cell": {"a": 4.313, "b": 8.272, "c": 6.553}, "sites": [["Ca", "2a", 0, 0.0894, 0], ["Ca", "2a", 0, 0.3676, 0.4472], ["Rh", "2b", 0.5, 0.1551, 0.6886], ["Pt", "2b", 0.5, 0.3375, 0.0842], ["P", "2b", 0.5, 0.1177, 0.3262], ["P", "2b", 0.5, 0.418, 0.7522]], "relaxed_in": "r²SCAN", "starting_structure": "a calculated one, made by putting other elements into a structure from the Materials Project or the Crystallography Open Database and relaxing it with the learned potential PET-OMat"}, "values": {"filled_shells": {"Rh 4d": {"electrons_per_atom": 8.6, "centre_eV": -2.35, "lower_mark_eV": -4.7, "upper_mark_eV": -0.7}, "Pt 5d": {"electrons_per_atom": 9.1, "centre_eV": -3.81, "lower_mark_eV": -5.9, "upper_mark_eV": -1.9}, "P 3p": {"electrons_per_atom": 4.1, "centre_eV": -3.47, "lower_mark_eV": -6.0, "upper_mark_eV": -0.5}}, "states_at_the_fermi_level_per_eV_per_atom": 0.67, "mean_states_per_eV_per_atom_in_ranges_from_the_fermi_level": {"−1.5 to 0 eV": 0.62, "−0.3 to 0 eV": 0.65, "0 to 0.3 eV": 0.41, "0 to 1.5 eV": 0.25}, "shares_at_the_fermi_level_percent": {"P 3p": 36, "Rh 4d": 30, "Ca 3d": 15, "Pt 5d": 9, "the rest": 10}, "states_at_the_fermi_level_per_eV_per_atom_of_its_element": {"Ca 3d": 0.3, "Rh 4d": 1.22, "Pt 5d": 0.38, "P 3p": 0.72}}, "ground_state": {"method": "r²SCAN", "program": "our DFT code", "energy_above_hull_meV_per_atom": 39, "magnetic_order": "none"}, "notes_on_the_results": {"notes": ["Within 1.5 eV of the Fermi level the density of states, per eV and atom and averaged over about 0.1 eV, is highest (0.78) at the lower end of that range. Within 1.5 eV of the Fermi level it is lowest (0.077) at +0.70 eV."]}, "run_times": {"this_property": ["Our DFT code, r²SCAN single point with density of states, 2 runs (12 atoms, 240 k-points, 1,200-point k-mesh for the density of states): 55 to 59 s each on 16 vCPUs (AMD EPYC).", "Of these, the runs added for the analysis of the shells (methods run: r²SCAN) used 15 vCPU-minutes.", "Of these, the runs added for the analysis of the Fermi level (methods run: r²SCAN) used 16 vCPU-minutes.", "A calculation may also rest on runs that weren't added for it."]}}